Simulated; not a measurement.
{"formula": "Gd2GePo", "space_group": "R-3m", "property": "band gap", "method": {"name": "HSE06, without phonons or spin–orbit coupling", "program": "dft", "known_error": "In our tests HSE06 left no gap in two magnets that are measured to have one of about 1 eV or more."}, "notes": ["The calculation keeps the crystal's symmetry, so it could miss a gap that needs orbitals or charges to order, or atoms to pair.", "The remaining notes are on the crystal's structure and ground state.", "Nearly all the compounds of Po from which the hull is built are copies of like elements' compounds, so a missing competing phase is likelier than usual."], "caution": "The crystal's structure or ground state is in some doubt; see the notes after the results.", "structure": {"cell": {"a": 4.304, "c": 21.846}, "sites": [["Gd", "6c", 0, 0, 0.262], ["Ge", "3a", 0, 0, 0], ["Po", "3b", 0, 0, 0.5]], "relaxed_in": "r²SCAN+rVV10", "starting_structure": "a guess, made by putting other elements into another crystal's structure, with its cell estimated from like compounds, by learned potentials and a fit to DFT's volumes"}, "values": {"band_gap_eV": 0.0}, "ground_state": {"method": "r²SCAN+rVV10", "program": "dft", "energy_above_hull_meV_per_atom": 0, "band_gap_eV": 0.0, "band_gap_with_spin_orbit_eV": 0.0, "magnetic_order": "antiferromagnetic"}, "notes_on_the_results": {"notes": ["The valence and conduction bands overlap, by at least 0.60 eV.", "The remaining notes are on the crystal's structure and ground state.", "Spin–orbit coupling takes the ground state's density of states at the Fermi level from 0.09 to 0.13 per eV per atom.", "r²SCAN+rVV10 can choose the wrong magnetic order in a metal."]}, "run_times": {"this_property": ["HSE06 single point with band energies, 2 runs (8 atoms, 72 k-points, bands at 4 k-points, spin-polarised): 86 to 93 s each on 16 vCPUs (Intel Xeon).", "PBEsol+U single point, 2 runs (8 atoms, 12 k-points, spin-polarised): 8 to 10 s each on 4 vCPUs (Intel Xeon).", "PBEsol+U search for the lowest filling of the orbitals (8 atoms, 12 k-points, spin-polarised, light settings): 35 s on 4 vCPUs (Intel Xeon).", "Together these used 51 vCPU-minutes."]}}